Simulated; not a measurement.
{"formula": "CuAsO4", "space_group": "C2/c", "property": "Bader charges", "method": {"name": "r²SCAN, with Bader's analysis of the density", "program": "our DFT code", "known_error": "In our tests on over 100 crystals, our DFT code's and VASP's mean charges of an element differed by 0.01 e in the median, and by about 0.3 e at most, in perchlorates, where our DFT code's match a calculation with all the electrons."}, "notes": ["A Bader charge is not an oxidation state: in a salt it's usually smaller, and in an alloy it also counts how the atoms share the space.", "Our own script averages the atoms' charges, and gives any maximum of the density on a bond between two like atoms of a non-metal or metalloid to those atoms.", "The remaining notes are on the crystal's structure and ground state.", "In our tests on oxides and fluorides of Cu or Ag that is beyond divalent, the gap in r²SCAN was typically 45 to 65% narrower than HSE06's, which may itself be too wide."], "values": {"mean_charges_e": {"Cu": 1.39, "As": 2.81, "O": -1.05}, "mean_basin_volumes_Å3": {"Cu": 10.7, "As": 7.4, "O": 15.4}}, "structure": {"cell": {"a": 7.701, "b": 5.89, "c": 7.19, "beta": 96.91}, "sites": [["Cu", "4c", 0.25, 0.25, 0], ["As", "4e", 0, 0.0642, 0.25], ["O", "8f", 0.0277, 0.229, 0.061], ["O", "8f", 0.1932, 0.0771, 0.7918]], "relaxed_in": "r²SCAN", "starting_structure": "a calculated one, made by putting other elements into a structure from the Materials Project or the Crystallography Open Database and relaxing it with the learned potential PET-OMat"}, "ground_state": {"method": "r²SCAN", "program": "our DFT code", "energy_above_hull_meV_per_atom": 57, "magnetic_order": "none"}, "run_times": {"this_property": ["Our DFT code, r²SCAN single point with Bader charges (12 atoms, 256 k-points): 17 s on 4 vCPUs (AMD EPYC)."]}}